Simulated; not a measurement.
{"formula": "BaNd2S4", "space_group": "Pnma", "property": "band gap", "method": {"name": "HSE06, without phonons or spin–orbit coupling", "program": "our DFT code", "known_error": "In our tests on six semiconductors with 4f electrons in the core, HSE06's gap was narrower than the measured one, mostly an edge of absorption, by 0.35 eV on average and by up to 0.6."}, "notes": ["Real 4f levels can lie within the gap, and absorb light below it.", "The remaining notes are on the crystal's structure and ground state.", "Nd is calculated as trivalent, with its 4f electrons held in the core, so their moment and levels are left out. Its PAW file is pslibrary's, regenerated with an added f projector that was set by agreement with VASP."], "caution": "The crystal's structure or ground state is in some doubt; see the notes after the results.", "values": {"band_gap_eV": 2.46, "gap_type": "direct", "valence_top_at": "Γ", "conduction_bottom_at": "Γ", "least_direct_gap_eV": 2.46}, "structure": {"cell": {"a": 11.938, "b": 4.215, "c": 14.871}, "sites": [["Ba", "4c", 0.2596, 0.25, 0.1575], ["Nd", "4c", 0.0646, 0.25, 0.8911], ["Nd", "4c", 0.0999, 0.25, 0.3997], ["S", "4c", 0.0633, 0.25, 0.5849], ["S", "4c", 0.2776, 0.25, 0.817], ["S", "4c", 0.3544, 0.25, 0.5112], ["S", "4c", 0.4994, 0.25, 0.281]], "relaxed_in": "r²SCAN+rVV10", "starting_structure": "a calculated one from the Materials Project"}, "ground_state": {"method": "r²SCAN+rVV10", "program": "our DFT code", "energy_above_hull_meV_per_atom": 0, "band_gap_eV": 1.92, "magnetic_order_without_4f_moments": "none"}, "notes_on_the_results": {"notes": ["The remaining notes are on the crystal's structure and ground state.", "Learned potentials relaxed some other structures of this formula and put them higher, and DFT didn't calculate them, so one may still be lower."]}, "run_times": {"this_property": ["Our DFT code, HSE06 single point with band energies (28 atoms, 12 k-points, bands at 2 k-points): 5.1 min on 32 vCPUs (AMD EPYC)."]}}